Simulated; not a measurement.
{"material": "a partly or wholly ordered cell of Ti₇₅Al₂₅", "nominal_atomic_percent": {"Al": 25, "Ti": 75}, "how_its_cells_were_made": "The learned potential PET-MAD-S 1.6 cooled 6 melts of about 99 atoms (starting temperature 1600 to 2100 K) at 18 to 190 K/ps, with its pressure corrected to DFT's, to 45% of their starting temperature, and then to 300 K in a few ps. VASP, in r²SCAN at one k-point, without spin, then relaxed each glass's atoms and volume at 0 K. So fast a quench leaves more disorder than a real glass has, and the composition may really crystallise or unmix.", "caution": "Some of these results are doubtful; see the notes after them.", "cell": "Number 3 of 5.", "atoms_in_the_cell": {"Al": 24, "Ti": 73}, "structure": {"method": "A learned potential's quench, relaxed in r²SCAN by VASP.", "cubic_cell_side_angstrom": 11.803, "positions_angstrom": {"Al": [[4.63, 10.9, 4.23], [0.9, 7.52, 11.16], [5.68, 5.19, 5.16], [0.1, 9.3, 6.67], [11.53, 0.26, 2.21], [9.61, 0.24, 9.0], [5.48, 1.8, 5.5], [10.02, 7.88, 10.57], [8.26, 5.5, 2.0], [7.27, 1.17, 2.5], [4.6, 10.92, 10.08], [11.41, 5.71, 5.38], [8.86, 2.87, 8.93], [8.9, 9.6, 3.9], [0.02, 5.0, 10.4], [2.08, 1.0, 0.91], [2.76, 5.63, 5.78], [9.04, 11.22, 1.69], [3.64, 8.73, 3.11], [1.35, 3.18, 5.59], [4.34, 1.48, 11.4], [5.22, 11.09, 6.75], [6.62, 1.76, 9.73], [5.13, 5.14, 0.48]], "Ti": [[3.65, 3.37, 4.21], [4.64, 8.15, 5.58], [2.09, 3.06, 10.54], [6.01, 8.99, 11.4], [3.91, 5.95, 3.05], [0.26, 11.74, 7.97], [6.61, 3.7, 7.37], [9.68, 0.65, 4.23], [6.54, 11.69, 0.1], [6.01, 3.89, 2.83], [1.21, 7.73, 2.12], [4.35, 1.28, 8.42], [9.6, 7.76, 5.97], [2.45, 7.84, 7.46], [9.45, 5.62, 9.17], [10.7, 1.93, 6.9], [11.64, 7.09, 8.33], [3.63, 7.59, 0.62], [8.64, 5.31, 4.63], [7.12, 10.82, 8.92], [4.03, 10.6, 0.96], [1.17, 2.33, 3.13], [9.48, 2.58, 2.15], [2.98, 8.75, 10.13], [1.52, 10.1, 0.42], [7.05, 4.63, 9.85], [11.33, 0.08, 11.25], [9.36, 4.05, 11.54], [10.64, 3.22, 4.61], [11.65, 9.76, 3.84], [7.41, 6.45, 6.94], [7.3, 9.29, 6.52], [6.73, 2.92, 0.45], [5.03, 8.78, 8.21], [7.64, 1.14, 7.09], [9.66, 9.33, 8.33], [10.49, 7.29, 3.37], [3.0, 0.89, 5.76], [8.81, 1.35, 11.39], [7.19, 7.51, 4.31], [7.52, 8.02, 9.26], [8.41, 8.39, 1.37], [6.4, 10.04, 2.4], [1.7, 2.09, 7.99], [10.84, 4.69, 2.47], [2.77, 10.6, 7.98], [11.36, 2.38, 9.61], [0.09, 3.02, 0.58], [1.34, 7.65, 4.8], [10.76, 6.33, 0.76], [0.35, 9.71, 9.62], [4.83, 5.96, 7.66], [0.38, 4.51, 7.74], [7.91, 2.68, 4.82], [5.08, 6.79, 10.18], [4.54, 3.86, 9.8], [0.46, 0.28, 5.18], [7.6, 6.44, 11.45], [7.21, 11.5, 4.78], [2.05, 0.16, 10.16], [9.6, 10.95, 6.28], [8.75, 10.22, 11.03], [3.68, 3.52, 7.17], [9.46, 4.46, 6.85], [2.19, 11.23, 3.15], [5.96, 7.29, 1.95], [4.62, 1.18, 2.54], [2.04, 5.26, 0.4], [10.95, 9.22, 1.02], [2.51, 5.71, 9.31], [2.42, 9.97, 5.48], [1.48, 5.04, 3.34], [3.44, 3.39, 1.56]]}}, "density": {"method": "The volume that VASP's r²SCAN gave after the learned potential's quench.", "known_error": "Against 31 measured amorphous metals it was 3% high on average, and its root-mean-square error in a change was 9%.", "g_per_cm3": 4.18}, "resistivity": {"method": "Calculated by the Kubo–Greenwood formula, in r²SCAN without spin, by our plane-wave PAW DFT code, at 500 eV on a shifted 3×3×3 mesh. The formula's delta function is broadened to a half-width of 0.1 eV at 1/e of its height. The conductivity is averaged over the axes. The structure is VASP's relaxed one, with no thermal motion, so the temperature enters only by the Fermi function. Spin–orbit coupling, localisation beyond the cell, and a real sample's impurities, voids and surfaces are left out.", "known_error": "It narrowly missed our bar on 93 measured amorphous metals with under 40% of Mn, Fe and Co. It was about 10% low on average, and the root-mean-square error of the logarithm was 26% (32% among films), against 53% for one constant. By a split made afterwards, the 71 that are based on transition metals give 21% against 28%, with 83% of clearly different pairs in the right order, where our bar is 85%. All ten that measure over 300 µΩ cm came out at 0.4 to 0.7 of that. Only one of the 93 held nitrogen, and none was a boride or phosphide of an early transition metal.", "cautions": ["Some of these results are doubtful; see the notes after them."], "at_300_k_microohm_cm": 201.0, "at_other_broadenings_microohm_cm": {"0.05 eV": 216.0, "0.2 eV": 195.0, "0.4 eV": 182.0}, "notes_on_the_results": {"cautions": ["In this cell, the program found no broadening at which the conductivity is level at 300 K.", "The ten checked alloys that were calculated at over 200 µΩ cm came out at 0.5 to 1.4 of their measured values, and mostly too low."]}}, "density_of_states": {"method": "Our sums over the same levels, in r²SCAN without spin, by our plane-wave PAW DFT code, each broadened by exp(−x²/s²) with s = 0.15 eV, and counting both spins.", "known_error": "It wasn't checked against measurements. A measured Sommerfeld coefficient is larger than the bare one, by the electrons' coupling to vibrations and spins.", "at_the_fermi_level_per_ev_and_atom": 1.0}, "notes_on_the_results": {"caution": ["This cell is ordered, wholly or in part, by the strength of its Bragg reflections. So its values needn't be a glass's, and the glass's means leave it out."]}, "run_times": ["r²SCAN ground state and Kubo–Greenwood sums in our DFT code (97 atoms): 199 s on 16 vCPUs (AMD EPYC)."]}